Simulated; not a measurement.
{"formula": "Mn3CrO8", "space_group": "R-3m", "property": "magnetocrystalline anisotropy and orbital moments", "method": {"name": "r²SCAN with spin–orbit coupling, in the projected form, by second variation, without the spins' canting", "program": "dft", "known_error": "Our tests hardly cover such a crystal, and so don't give its error. r²SCAN has no unique form for spins that can tilt. On 60 random magnets with small cells, in the DFT code but with older PAW data and coarser k-meshes, the spin–orbit part in its multicollinear form, which we trust less, differed from the projected form's by a median of 21%, and had the other sign for 6."}, "notes": ["These values belong to the calculated collinear order, which may well not be the real one, and another order would have others.", "The anisotropy is for 0 K, and includes the dipolar energy. We haven't tested the orbital moments against measurements.", "The remaining notes are on the crystal's structure and ground state.", "In our tests on oxides, the gap in r²SCAN with a U missed measured ones by 0.5 eV on average, and was about as often too wide as too narrow.", "r²SCAN+U+rVV10 can choose the wrong magnetic order, or give one to a crystal that really has none."], "caution": "Some of these results are doubtful; see the notes after them.", "structure": {"cell": {"a": 5.744, "c": 13.197}, "sites": [["Mn", "9d", 0.5, 0, 0.5], ["Cr", "3b", 0, 0, 0.5], ["O", "6c", 0, 0, 0.2384], ["O", "18h", 0.1659, 0.8341, 0.0955]], "relaxed_in": "r²SCAN+U+rVV10 (U = 1.7 eV on Mn and 1 eV on Cr)", "starting_structure": "a calculated one from the Alexandria database"}, "values": {"anisotropy_constant_MJ_per_m3": 0.14, "anisotropy_energy_meV_per_magnetic_atom": 0.027, "easy_axis": "c", "direction_is_clear_of_the_known_error": false, "spin_magnetisation_T": 1.02, "orbital_moments_μB": {"spins along c": {"Mn": -0.014, "Cr": -0.018}, "spins along a": {"Mn": -0.012, "Cr": -0.04}}}, "ground_state": {"method": "r²SCAN+U+rVV10", "program": "dft", "energy_above_hull_meV_per_atom": 119, "magnetic_order": "ferromagnetic", "kind_of_order_is_decided_in_this_method": false}, "notes_on_the_results": {"notes": ["These values may be far off, even in sign, since it is an insulator whose Cr has 2 of one spin's d orbitals, and none of the other's, over 80% full.", "Spin–orbit coupling is added to the collinear state by second variation. In r²SCAN the spin moments within atomic spheres are Mn 2.59, Cr 1.76 μB. This calculation leaves out the U, so its moments and gap differ from the ground state's. The magnetic atoms are taken to be those of Mn and Cr. Without spin–orbit coupling, and on a rough k-mesh, the gap is about 0.4 eV.", "The easy axis comes out as c. Spins at right angles to it, along a, cost 0.0269 meV per magnetic atom more, so K = 0.137 MJ/m³. K is less than semilocal functionals usually miss by in an insulator, so which direction is easier isn't settled.", "In meV per magnetic atom, the energy along a less that along c is made of +0.085 from spin–orbit coupling in second variation and −0.058 from the dipolar fields between the atoms (without a sample's shape). Half the change in each element's spin–orbit energy is Mn +0.135, Cr −0.051, O +0.001. That splits what two elements cause together equally between them, and would add up to the first part if second order were exact.", "Orbital moments are means over a site's atoms, projected on orthogonalised (Löwdin) atomic orbitals, in second variation, and positive where parallel to the atom's spin.", "The anisotropy field 2|K|/M would be 0.338 T and the hardness 0.41, but no field, magnetic hardness or energy product is given as a value, since K's sign isn't settled.", "The dipolar part is summed over the spin density of the run without spin–orbit coupling. It leaves out each atom's field on itself, taking an atom to be all the points that lie nearest to it. With touching spheres as the atoms, it would be −0.051 meV per magnetic atom, in place of −0.058.", "In its projected form, r²SCAN sees the spin density only along the direction that is being tested, so a tilt of the spins away from that direction has no exchange field. Symmetry lets the spins cant when they lie along some of these directions. The projected form leaves out the energy of that canting, which can exceed the whole anisotropy, and reverse its sign. Second variation in the multicollinear form, which includes canting but can also give an ion a false anisotropy, above all one of spin ½, would make the whole energy along a less that along c +0.057 meV per magnetic atom, in place of +0.027.", "The finest k-mesh has 1,000 points, with a smearing of 0.05 eV. The directions are compared by their free energies at that smearing. The PAW data and the cutoff, of 594 eV, are the defaults of the DFT code.", "The remaining notes are on the crystal's structure and ground state.", "Another structure of this formula, one from the Materials Project in space group P6_3mc, lies 44 meV per atom below the crystal.", "The magnetic order is undecided, since the lowest states are too close to rank with confidence.", "The gap depends on the order: in r²SCAN+U+rVV10 and on the same k-points, another state, with opposed spins and no net moment, has a gap that is 0.10 eV wider."]}, "run_times": {"this_property": ["r²SCAN single point (12 atoms, 5×5×5 k-mesh, spin-polarised): 9 s on 4 vCPUs (Intel Xeon).", "NumPy and SciPy, dipolar sum over the spin density: 7 s on 4 vCPUs (Intel Xeon).", "r²SCAN single point with force-theorem magnetic anisotropy, continued from the converged state, 2 runs (12 atoms, 5×5×5 k-mesh, 10×10×10 k-mesh for the non-self-consistent bands, spin-polarised): 72 to 99 s each on 4 vCPUs (Intel Xeon).", "Together these used 12 vCPU-minutes."]}}